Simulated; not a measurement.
{"material": "amorphous AlTaO₄ on GaAs", "family": "amorphous insulators on silicon, germanium and other cubic channels", "design": {"channel": "GaAs", "host": "Al", "guest": "Ta", "share": 0.5, "nitrogen": 0}, "what": "one cell of amorphous AlTaO₄", "formula": "Al18Ta18O72", "method": "Quenched from the melt with the learned potential PET-MAD, which also gave the vibrations, and relaxed with its cell in r²SCAN (our DFT code). The gap with vibrations is from one snapshot, so its difference from the gap at rest is noisy. A gap is at Γ. It passes over one filled level for every 20 anions, and up to as many empty ones that are spread over fewer than ten atoms. The optical permittivity is from r²SCAN in VASP.", "check_against_measurements": {"summary": "This method failed its check, against internal photoemission from one group on 12 channels and photoemission from seven groups on silicon. Between channels, a change in the insulator's conduction edge over the channel's valence edge was 0.68 eV off (root mean square), where 0.5 was allowed and predicting no change gives 0.70. A change of insulator was 0.69 eV off for electrons, against 0.64, and 0.87 for holes, against 0.92. Without silica, both were about twice as far off as predicting no change. Against internal photoemission, the conduction edges of insulators other than silica lay 0.5 eV too low on silicon, on average, and 0.5 eV too high on germanium. Barriers for holes were 0.7 eV too high on average, and Al₂O₃'s and HfO₂'s on silicon 0.9 to 2.3 eV too high. Nine of the alloy channels weren't compared, SiGe among them. The channel's gap, which the barrier for electrons subtracts, is unchecked, as are the density, the permittivity and the bonds.", "properties": {}}, "caveats": ["By our own rule, a cell is partly crystallised if its cations' strongest Bragg peak is over half a perfect crystal's. Glassy ones have 0.15 to 0.4 of it, and some lie between.", "The hybrid's gaps of these glasses can miss those of real films by about 2 eV either way. Silica's is 9.9 eV against a measured 8.9 (Afanas'ev and Stesmans, 2000)."], "quench_ps": 13.8, "partly_crystallised": false, "density_g_cm3": 4.887, "optical_permittivity_zz": 2.973, "gap_ev": {"r2scan": 4.272, "hse06": 5.432, "dielectric_dependent_pbe0": 7.056, "dielectric_dependent_pbe0_with_vibrations": 7.119}, "cations": {"Al": {"anions_around": 4.167, "median_bond_angstrom": 1.773}, "Ta": {"anions_around": 5.167, "median_bond_angstrom": 1.913}}, "largest_force_left_ev_angstrom": 0.031, "structure_from_learned_potential": {"lattice_angstrom": [[11.909, 0.0, 0.0], [0.0, 11.909, 0.0], [0.0, 0.0, 11.909]], "sites_fractional": [["O", 0.1603, 0.6487, 0.4364], ["O", 0.5117, 0.321, 0.538], ["Al", 0.1261, 0.079, 0.6869], ["O", 0.4337, 0.7733, 0.7316], ["O", 0.2244, 0.8209, 0.8422], ["O", 0.8675, 0.347, 0.7494], ["O", 0.0555, 0.9504, 0.6659], ["O", 0.0465, 0.1705, 0.7807], ["O", 0.0782, 0.9703, 0.2247], ["Ta", 0.933, 0.9075, 0.5841], ["O", 0.2617, 0.9133, 0.049], ["Ta", 0.6056, 0.0757, 0.79], ["O", 0.5824, 0.7461, 0.5679], ["O", 0.5166, 0.5647, 0.6881], ["O", 0.0733, 0.3263, 0.6159], ["O", 0.261, 0.5405, 0.2865], ["O", 0.6894, 0.1518, 0.4555], ["O", 0.8402, 0.4372, 0.4992], ["Ta", 0.9191, 0.6727, 0.6988], ["O", 0.0532, 0.2049, 0.0305], ["O", 0.1164, 0.1869, 0.3556], ["O", 0.4419, 0.3799, 0.3096], ["Ta", 0.0258, 0.5867, 0.4668], ["Al", 0.8291, 0.6767, 0.257], ["Ta", 0.1993, 0.2211, 0.0708], ["Al", 0.413, 0.3902, 0.4544], ["O", 0.4661, 0.0968, 0.853], ["O", 0.2376, 0.1099, 0.1716], ["Ta", 0.9261, 0.9542, 0.2016], ["O", 0.9283, 0.6194, 0.3501], ["Ta", 0.6929, 0.5245, 0.0433], ["Ta", 0.3245, 0.7041, 0.8332], ["Ta", 0.3406, 0.437, 0.2072], ["Al", 0.8028, 0.429, 0.6375], ["Al", 0.9112, 0.4515, 0.1227], ["O", 0.856, 0.0507, 0.6021], ["O", 0.6663, 0.4195, 0.6891], ["O", 0.8841, 0.8056, 0.2085], ["O", 0.4034, 0.9646, 0.2363], ["Al", 0.6161, 0.266, 0.0403], ["O", 0.9133, 0.2295, 0.4393], ["O", 0.6029, 0.1858, 0.6676], ["Ta", 0.4188, 0.645, 0.5959], ["Al", 0.5589, 0.178, 0.5172], ["O", 0.6732, 0.5131, 0.8907], ["O", 0.9624, 0.7404, 0.5467], ["O", 0.836, 0.4099, 0.9984], ["Al", 0.651, 0.5703, 0.7557], ["Al", 0.4135, 0.9943, 0.3828], ["O", 0.0669, 0.4026, 0.8439], ["Al", 0.5799, 0.8015, 0.7137], ["O", 0.1486, 0.1303, 0.5517], ["O", 0.3694, 0.7504, 0.4706], ["Al", 0.552, 0.3321, 0.6831], ["O", 0.0505, 0.4261, 0.4187], ["O", 0.7966, 0.5761, 0.6847], ["O", 0.2567, 0.9877, 0.3827], ["O", 0.4095, 0.7069, 0.9632], ["Ta", 0.215, 0.9715, 0.9028], ["Ta", 0.2535, 0.9504, 0.2041], ["O", 0.2444, 0.038, 0.7624], ["O", 0.6914, 0.1607, 0.0999], ["O", 0.22, 0.7977, 0.2623], ["O", 0.4681, 0.2585, 0.0301], ["O", 0.2941, 0.6227, 0.6893], ["O", 0.6597, 0.7131, 0.7888], ["Ta", 0.0775, 0.5354, 0.9168], ["Al", 0.906, 0.3705, 0.3865], ["O", 0.7014, 0.0237, 0.8989], ["O", 0.6276, 0.3999, 0.1025], ["O", 0.4416, 0.323, 0.7798], ["O", 0.2224, 0.3392, 0.1745], ["O", 0.0658, 0.9966, 0.9214], ["Ta", 0.1336, 0.2876, 0.4757], ["O", 0.7048, 0.7137, 0.332], ["Al", 0.7988, 0.3158, 0.8852], ["Al", 0.0131, 0.3108, 0.7429], ["O", 0.6011, 0.6418, 0.0854], ["Al", 0.9971, 0.128, 0.9175], ["O", 0.4023, 0.5123, 0.0886], ["Al", 0.7744, 0.0931, 0.006], ["O", 0.2208, 0.5908, 0.9032], ["O", 0.997, 0.9816, 0.4465], ["O", 0.2639, 0.3207, 0.9532], ["O", 0.8365, 0.0388, 0.2978], ["Ta", 0.8329, 0.0977, 0.4489], ["O", 0.5391, 0.9063, 0.3959], ["O", 0.9834, 0.643, 0.8448], ["Ta", 0.3892, 0.2385, 0.9006], ["O", 0.8849, 0.0109, 0.0624], ["O", 0.7772, 0.8974, 0.4796], ["O", 0.4059, 0.534, 0.4852], ["O", 0.45, 0.1059, 0.4637], ["O", 0.6592, 0.2627, 0.8929], ["O", 0.5942, 0.9474, 0.7061], ["O", 0.8201, 0.5768, 0.1419], ["Al", 0.1295, 0.053, 0.4203], ["O", 0.8619, 0.1817, 0.9183], ["O", 0.8979, 0.3796, 0.2444], ["Al", 0.4558, 0.6522, 0.0936], ["O", 0.015, 0.5612, 0.6287], ["O", 0.2778, 0.3372, 0.4742], ["O", 0.0376, 0.5075, 0.064], ["Ta", 0.3012, 0.692, 0.34], ["O", 0.2765, 0.1183, 0.9586], ["O", 0.8692, 0.8226, 0.712], ["Ta", 0.6513, 0.814, 0.4398], ["O", 0.4165, 0.6916, 0.2314]]}, "structure_after_r2scan": {"lattice_angstrom": [[12.094, 0.058, 0.282], [0.058, 11.85, 0.099], [0.282, 0.099, 11.612]], "sites_fractional": [["O", 0.163, 0.6295, 0.431], ["O", 0.5121, 0.3213, 0.5281], ["Al", 0.122, 0.0787, 0.6984], ["O", 0.4285, 0.7662, 0.7229], ["O", 0.2214, 0.8224, 0.842], ["O", 0.8684, 0.3585, 0.7487], ["O", 0.0471, 0.9531, 0.6795], ["O", 0.0396, 0.1675, 0.7925], ["O", 0.0738, 0.951, 0.2099], ["Ta", 0.9321, 0.9114, 0.5939], ["O", 0.2744, 0.9074, 0.0493], ["Ta", 0.6074, 0.0729, 0.7867], ["O", 0.5854, 0.7419, 0.5681], ["O", 0.518, 0.5489, 0.6797], ["O", 0.0718, 0.3279, 0.6213], ["O", 0.2853, 0.5254, 0.2744], ["O", 0.6792, 0.138, 0.4468], ["O", 0.8593, 0.4544, 0.4928], ["Ta", 0.9144, 0.6724, 0.7017], ["O", 0.0496, 0.21, 0.0427], ["O", 0.1119, 0.1914, 0.3621], ["O", 0.4525, 0.3668, 0.297], ["Ta", 0.0228, 0.5814, 0.4602], ["Al", 0.8314, 0.6851, 0.2535], ["Ta", 0.1944, 0.2169, 0.076], ["Al", 0.4163, 0.391, 0.4423], ["O", 0.4772, 0.1004, 0.8704], ["O", 0.2244, 0.0997, 0.176], ["Ta", 0.9278, 0.9572, 0.1796], ["O", 0.9353, 0.633, 0.3418], ["Ta", 0.6993, 0.527, 0.0414], ["Ta", 0.3165, 0.7013, 0.8339], ["Ta", 0.3589, 0.4193, 0.1863], ["Al", 0.8108, 0.4359, 0.6327], ["Al", 0.9099, 0.4572, 0.1274], ["O", 0.8414, 0.0471, 0.6087], ["O", 0.6731, 0.4129, 0.6755], ["O", 0.8748, 0.8125, 0.1855], ["O", 0.3997, 0.962, 0.236], ["Al", 0.6075, 0.2703, 0.0575], ["O", 0.8947, 0.2271, 0.4466], ["O", 0.5964, 0.1844, 0.6624], ["Ta", 0.422, 0.6399, 0.5927], ["Al", 0.5504, 0.174, 0.5111], ["O", 0.6906, 0.4894, 0.8827], ["O", 0.965, 0.7466, 0.5498], ["O", 0.8421, 0.4249, 0.0003], ["Al", 0.6477, 0.5592, 0.7523], ["Al", 0.4074, 0.9911, 0.3845], ["O", 0.0638, 0.4003, 0.8515], ["Al", 0.573, 0.7927, 0.7175], ["O", 0.1503, 0.1316, 0.5596], ["O", 0.3701, 0.7474, 0.4703], ["Al", 0.5528, 0.3372, 0.6722], ["O", 0.0554, 0.4203, 0.4111], ["O", 0.7915, 0.5812, 0.6815], ["O", 0.2496, 0.9843, 0.3872], ["O", 0.4032, 0.7118, 0.9587], ["Ta", 0.2219, 0.9739, 0.9077], ["Ta", 0.2533, 0.9392, 0.2083], ["O", 0.2453, 0.0403, 0.761], ["O", 0.6786, 0.1573, 0.1102], ["O", 0.2274, 0.785, 0.2677], ["O", 0.4592, 0.2761, 0.0522], ["O", 0.297, 0.6136, 0.6883], ["O", 0.6395, 0.698, 0.7988], ["Ta", 0.0728, 0.5353, 0.9202], ["Al", 0.9144, 0.3638, 0.387], ["O", 0.7147, 0.0359, 0.8863], ["O", 0.6315, 0.407, 0.1123], ["O", 0.4494, 0.3262, 0.7827], ["O", 0.2285, 0.333, 0.1764], ["O", 0.0773, 0.0026, 0.939], ["Ta", 0.1416, 0.291, 0.4809], ["O", 0.706, 0.7186, 0.3297], ["Al", 0.7877, 0.3399, 0.886], ["Al", 0.0075, 0.309, 0.7538], ["O", 0.6063, 0.649, 0.0631], ["Al", 0.9844, 0.1267, 0.9396], ["O", 0.4178, 0.5127, 0.0717], ["Al", 0.7654, 0.1176, 0.9974], ["O", 0.2153, 0.5894, 0.9058], ["O", 0.9966, 0.9866, 0.4543], ["O", 0.2662, 0.3222, 0.953], ["O", 0.8501, 0.0382, 0.2916], ["Ta", 0.8233, 0.0904, 0.4488], ["O", 0.5367, 0.9091, 0.3968], ["O", 0.9769, 0.6409, 0.8483], ["Ta", 0.3966, 0.2445, 0.911], ["O", 0.8882, 0.0352, 0.0411], ["O", 0.7746, 0.9027, 0.4756], ["O", 0.409, 0.537, 0.4683], ["O", 0.4404, 0.1043, 0.4649], ["O", 0.6587, 0.2653, 0.9091], ["O", 0.5885, 0.9392, 0.7137], ["O", 0.8151, 0.5792, 0.1475], ["Al", 0.1272, 0.057, 0.4292], ["O", 0.8623, 0.2098, 0.9234], ["O", 0.8976, 0.3736, 0.2447], ["Al", 0.4622, 0.6535, 0.0829], ["O", 0.0099, 0.5605, 0.6266], ["O", 0.2842, 0.3392, 0.4756], ["O", 0.0364, 0.5153, 0.0741], ["Ta", 0.3115, 0.6755, 0.3404], ["O", 0.2834, 0.1213, 0.9616], ["O", 0.8588, 0.8207, 0.7203], ["Ta", 0.6513, 0.8203, 0.4381], ["O", 0.4256, 0.6904, 0.2259]]}, "run_times": ["r²SCAN and HSE06 on the channel's crystal in our DFT code (8 atoms): 46 s on 16 vCPUs (Intel Xeon).", "melt, quench and vibrations of the glass with PET-MAD, 6 runs (108 atoms): 1,697 to 1,790 s each on 4 vCPUs (AMD EPYC).", "r²SCAN relaxation of the glass in our DFT code, 6 runs (108 atoms): 125 to 575 s each on 16 vCPUs (AMD EPYC).", "levels of the glass in our DFT code, once with HSE06 and twice with dielectric-dependent PBE0, 6 runs (108 atoms): 189 to 618 s each on 16 vCPUs (AMD EPYC, Intel Xeon).", "melt and quench of the insulator on the channel with PET-MAD, 10 runs (238 atoms): 614 to 1,431 s each on 16 vCPUs (AMD EPYC, Intel Xeon).", "r²SCAN relaxation of the stack in our DFT code, 10 runs (238 atoms): 242 to 661 s each on 16 vCPUs (AMD EPYC, Intel Xeon)."]}